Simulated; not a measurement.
{"formula": "C10H16Cl4CoN6O2", "space_group": "C2/c", "property": "magnetic ground state among collinear orders", "method": {"name": "r²SCAN+rVV10", "program": "dft", "known_error": "On insulators without a U in our tests, it told rightly whether a magnet has a net moment or is an antiferromagnet in 124 of 135, missed measured ordered moments by 0.4 μB on average, and gave an order to 9 of 22 that really have none. Its competing phases and elements may have used any of our builds. Put on one zero, their energies agreed within 0.13 meV per atom in nine of ten, but about one magnetic run in fifty ended in another state."}, "notes": ["The moments are spins alone, and a site's is that within a sphere whose radius is about 0.4 of its atom's shortest bond.", "A label such as Cl1 counts that element's sites, in the structure's order.", "Without a U, the gap in r²SCAN+rVV10 of a compound with moments on an open d shell can be several times too narrow."], "caution": "Some of these results are doubtful; see the notes after them.", "structure": {"cell": {"a": 12.494, "b": 7.828, "c": 17.575, "beta": 108.93}, "sites": [["Co", "4e", 0, 0.0644, 0.25], ["C", "8f", 0.0642, 0.2594, 0.0507], ["C", "8f", 0.0918, 0.4656, 0.1584], ["C", "8f", 0.2191, 0.0779, 0.0447], ["C", "8f", 0.2133, 0.3564, 0.8804], ["C", "8f", 0.2422, 0.2662, 0.1552], ["O", "8f", 0.034, 0.3046, 0.4797], ["N", "8f", 0.1122, 0.1399, 0.014], ["N", "8f", 0.1352, 0.3252, 0.1219], ["N", "8f", 0.2551, 0.0344, 0.5027], ["H", "8f", 0.0203, 0.4201, 0.1754], ["H", "8f", 0.0605, 0.1031, 0.9575], ["H", "8f", 0.0663, 0.4302, 0.6152], ["H", "8f", 0.1278, 0.4007, 0.8527], ["H", "8f", 0.1596, 0.5082, 0.211], ["H", "8f", 0.1657, 0.4151, 0.4749], ["H", "8f", 0.2049, 0.0803, 0.4484], ["H", "8f", 0.2098, 0.1769, 0.7878], ["Cl", "8f", 0.0539, 0.0941, 0.6616], ["Cl", "8f", 0.1541, 0.2088, 0.3248]], "relaxed_in": "r²SCAN+rVV10", "starting_structure": "a measured one from the Crystallography Open Database"}, "values": {"magnetic_order": "ferromagnetic", "kind_of_order_is_decided_in_this_method": false, "net_moment_μB_per_formula_unit": 3.0, "magnetisation_T": 0.086, "site_moments_μB": {"Co": 2.48, "Cl1": 0.06, "Cl2": 0.06}, "list_of_orders": [{"order": "spins opposed in all of the Co–Co pairs at 7.37 Å and half at 8.85 Å", "energy_meV_per_magnetic_atom": -0.5}, {"order": "spins opposed in all of the Co–Co pairs at 7.37 Å and none at 8.85 Å", "energy_meV_per_magnetic_atom": -0.5}, {"order": "spins opposed in all of the Co–Co pairs at 7.37 Å and all at 8.85 Å", "energy_meV_per_magnetic_atom": -0.5}, {"order": "spins opposed in half of the Co–Co pairs at 7.37 Å and half at 8.85 Å", "energy_meV_per_magnetic_atom": -0.3}, {"order": "parallel spins", "energy_meV_per_magnetic_atom": 0}]}, "ground_state": {"method": "r²SCAN+rVV10", "program": "dft", "energy_above_hull_meV_per_atom": 146}, "notes_on_the_results": {"notes": ["By their coarse meshes of k-points, the list's energies can be several meV off.", "The magnetic order is undecided, since the lowest states are too close to rank with confidence. One of them has opposed spins and no net moment, and the values are for another. The spins lie 7.4 Å or more apart and hardly couple, so they would be paramagnetic at all but the lowest temperatures.", "No state is clearly lower than this one, of those found from ten collinear starts. The list's distances and energies, per Co, are from rougher runs with fewer k-points, on the structure relaxed from parallel spins. With the full k-points, and relaxed only where that promised a gain, the best other state lies 0.5 meV per Co lower. That is so slight that parallel spins are shown by convention. The gap depends on the order: in r²SCAN+rVV10 and on the same k-points, another state, with opposed spins and no net moment, has a gap that is 0.06 eV wider. The list leaves out further states, from −0.3 up."]}}